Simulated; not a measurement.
{"step": "NH3* + I* → NH2* + HI*", "face": "ε-TaN(10-11)", "about": "Part of a network of reactions for the thermal atomic layer deposition of TaN on itself. The slab was cut from the crystal at rev-vdW-DF2's lattice (a = 5.210, c = 2.913 Å), and is 9.2 Å thick, with its lowest 58% of atoms held and N outermost. In rev-vdW-DF2 it had the lowest surface energy of 12 endings with the film's own formula, of 4 low-index faces that aren't polar, each in its smallest cell. In rev-vdW-DF2's tests of this slab with Cl, CO and an adatom, a finer k-mesh than the energies' moved an energy of adsorption by up to 0.02 eV (0.7%), a wider cell (where the site was the same) by 0.006 eV (0.3%), and more held layers by 0.03 eV (1.1%), where the percentages are of those energies' mean size. Vibrations are taken on a rigid slab, so by the reduced mass the stretch of a bond to one of its N, other than H's, can be a quarter or more too low. The film is taken to be this form of the crystal, though it may grow in another, or be amorphous.", "method": "Plane-wave PAW DFT in our DFT code. rev-vdW-DF2 made the structures and vibrations, from starts that learned potentials proposed, and r²SCAN+rVV10, optB88-vdW and RPBE are single points on those structures. optB88-vdW is close kin to rev-vdW-DF2, so their agreement shows little, and RPBE has no dispersion, so it binds large fragments too weakly. A star marks what is adsorbed. Each fragment is alone in its cell on a clean face, where a film that grows is crowded and rough. Energies are electronic, with no zero-point energy unless they say so. The slab is Ta48N48, with its lowest 56 atoms held, in a cell of 1.12 nm² by 25 Å, with a dipole correction. Its k-mesh is 2×2 shifted for structures and 3×3 shifted for energies, which are extrapolated from a Gaussian smearing of 0.2 eV. Each energy had a search for lower electronic states. rev-vdW-DF2's also tested for a magnet, and the other methods have spin only where it found one. Wavenumbers are with the slab held still, so by the reduced mass the stretch of a bond to one of its atoms is too low, by up to about half where that atom is much the lighter. Reactants and products are each at their lowest found, and apart, from runs that aren't among those timed here. Atoms count as bonded within 1.22 times the sum of their covalent radii plus 0.1 Å, and hollows of different stacking aren't told apart.", "search": "The learned potential PET-MAD began 36 scans and 80 guesses with the bonds half made, and refined the lowest. Another learned potential climbed from 32 copies of the lowest tops. DFT tried 3 of the lowest paths, and a lower one may exist. Moves between sites and conformers are taken to be faster than the step. One calculator jumped between all these structures, which is the likely cause of any warning on its trajectory's energy.", "known_errors": ["Against 15 barriers of small molecules on Ru, Rh, Ir and NiAl, derived from measurements (three are those of functionals that match molecular beams, one of them RPBE), the mean absolute error was 0.41 eV (46% of the mean size) in rev-vdW-DF2, 0.50 (55%) in r²SCAN+rVV10, 0.35 (39%) in optB88-vdW and 0.16 (18%) in RPBE. On average rev-vdW-DF2 put the 7 from the gas 0.56 eV (77%) too low, the 5 splittings on the surface 0.29 eV (31%) too low and the 3 recombinations 0.28 eV (22%) too high. In rev-vdW-DF2, 29 differences between them of over 0.2 eV (0.87 on average) were 58% off, and 86% had the right sign. So rev-vdW-DF2 missed our pass mark (0.2 eV and 25%, with differences under 50% off and 85% right in sign). RPBE met it. Trends between faces are barely tested. No measured case had a halogen, a precursor or a large ligand, or was on Mo or a silicide.", "A random 162 steps were searched again on PET-MAD alone, about three times as hard and from another seed. In rev-vdW-DF2 its top was over 0.1 eV lower (about 14% of a typical barrier) in 24, and that much higher in 11. Only 10 of the lower ones were converged saddles that lead to the products, and those were at most 0.5 eV lower.", "As a test of the program alone, VASP made r²SCAN+rVV10 single points on the same structures for 1099 steps of smaller fragments without spin. Its barriers differed from our DFT code's by a mean 0.004 eV (0.6% of their mean size), and by at most 0.03."], "outcome": "The top is a saddle that was converged on DFT's forces, with a negative curvature along its mode. DFT relaxations from its two sides gave the structures before and after it. Those could stop at 0.05 eV/Å, so either may be a shelf and no true minimum.", "top_above_the_reactants_eV": {"rev-vdW-DF2": 2.24, "r²SCAN+rVV10": 2.4, "optB88-vdW": 2.28, "RPBE": 2.4, "range": "0.16 eV, 7% of their mean size (0.16 eV without RPBE)"}, "reaction_energy_eV": {"rev-vdW-DF2": 1.29, "r²SCAN+rVV10": 1.41, "optB88-vdW": 1.28, "RPBE": 1.41, "range": "0.13 eV, 10% of their mean size (0.13 eV without RPBE)", "signs": "agree"}, "rates": {"about": "By transition-state theory, at kT/h over the highest in free energy of the top and the two sides, with no tunnelling, diffusion or count of equivalent paths. Where two fragments meet, a constant is per site, and is to be multiplied by both coverages. The adsorbate's atoms vibrate harmonically on a rigid slab, with imaginary modes and those under 50 cm⁻¹ raised to that, which understates the entropy of what is loosely bound.", "°C": [200, 300, 400], "forward": {"rev-vdW-DF2_zero_point_change_to_the_top_eV": -0.21, "rev-vdW-DF2_prefactor_over_the_top_at_300_°C_per_s": "1.2e+12", "log10_rate_constant_per_s": {"rev-vdW-DF2": [-9.6, -5.8, -3.1], "r²SCAN+rVV10": [-11.2, -7.1, -4.2], "optB88-vdW": [-10.0, -6.1, -3.3], "RPBE": [-11.2, -7.1, -4.2], "range": [1.6, 1.3, 1.1], "range_without_RPBE": [1.6, 1.3, 1.1]}}, "backward": {"rev-vdW-DF2_zero_point_change_to_the_top_eV": -0.04, "rev-vdW-DF2_prefactor_over_the_top_at_300_°C_per_s": "5.9e+12", "log10_rate_constant_per_s": {"rev-vdW-DF2": [3.0, 4.7, 5.9], "r²SCAN+rVV10": [2.7, 4.4, 5.7], "optB88-vdW": [2.5, 4.3, 5.6], "RPBE": [2.6, 4.4, 5.7], "range": [0.5, 0.4, 0.3], "range_without_RPBE": [0.5, 0.4, 0.3]}}}, "in_rev-vdW-DF2": {"apart": {"NH3*": "N to 1 Ta", "I*": "I to 2 Ta", "HI*": "I to 2 Ta", "NH2*": "N to 2 Ta"}, "along_the_path": {"before": {"eV_against_the_top_on_the_structures_mesh": -2.25, "parting_N1–H2_Å": 1.02, "forming_H2–I5_Å": 4.73, "bonded": "N to 1 Ta; I to 2 Ta"}, "top": {"eV_against_the_top_on_the_structures_mesh": 0.0, "parting_N1–H2_Å": 1.67, "forming_H2–I5_Å": 1.77, "bonded": "N to 2 Ta; I to 1 Ta"}, "after": {"eV_against_the_top_on_the_structures_mesh": -0.82, "parting_N1–H2_Å": 5.58, "forming_H2–I5_Å": 1.77, "bonded": "N to 2 Ta; I to 2 Ta"}}, "at_the_top": {"bonds_to_the_slab_Å": {"N1–Ta(s)": [2.27, 2.39], "I5–Ta(s)": [2.94]}, "own_bonds_Å": {"N1–H3": 1.03, "N1–H4": 1.03, "H2–I5": 1.77}, "bader_charge_e": -0.56, "bader_charges_e": {"N1": -1.25, "H2": 0.16, "H3": 0.34, "H4": 0.37, "I5": -0.19}, "work_function_eV": {"clean": 4.28, "with_it": 3.88}, "d_band_centre_of_the_bonded_atoms_when_clean_eV": 0.88, "largest_move_of_a_slab_atom_Å": 0.09, "wavenumbers_cm-1": "528i 41 65 103 196 261 431 538 596 739 978 1194 1458 3250 3369", "structure_Å": "N1 0.00 0.00 0.85; H2 -0.27 -1.47 1.59; H3 -0.90 0.05 1.36; H4 0.74 0.35 1.48; I5 -1.06 -2.89 2.30; Ta(s) 0.67 -1.02 -1.20; Ta(s) -0.61 1.69 -0.54; Ta(s) -0.58 -3.60 -0.51"}}, "run_times": ["a search for a fragment's poses with the learned potential PET-MAD (100 atoms): 153 s on 16 vCPUs (Intel Xeon).", "a search for a step's saddles with the learned potential PET-MAD (101 atoms): 3,030 s on 16 vCPUs (AMD EPYC).", "rev-vdW-DF2 search for a saddle and its ends in our DFT code, with the learned potential PET-MAD choosing the steps, 2 runs (101 atoms): 1,426 to 1,480 s each on 16 vCPUs (AMD EPYC, Intel Xeon).", "rev-vdW-DF2 relaxation of a slab in our DFT code (96 atoms): 72 s on 16 vCPUs (AMD EPYC).", "rev-vdW-DF2 single point on a slab in our DFT code, with a search for lower electronic states, 3 runs (96 to 101 atoms): 51 to 1,028 s each on 16 vCPUs (AMD EPYC, Intel Xeon).", "r²SCAN+rVV10 single point on a slab in our DFT code, with a search for lower electronic states, 2 runs (96 to 101 atoms): 514 to 951 s each on 16 vCPUs (Intel Xeon).", "optB88-vdW single point on a slab in our DFT code, with a search for lower electronic states, 2 runs (96 to 101 atoms): 78 to 79 s each on 16 vCPUs (AMD EPYC).", "RPBE single point on a slab in our DFT code, with a search for lower electronic states, 2 runs (96 to 101 atoms): 153 to 231 s each on 16 vCPUs (Intel Xeon).", "searches for saddles and their ends with a learned potential, and not DFT (101 atoms): 30 s on one shared H100.", "rev-vdW-DF2 force constants of an adsorbate by finite differences in our DFT code (101 atoms): 1,106 s on 16 vCPUs (Intel Xeon)."]}